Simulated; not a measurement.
{"material": "amorphous Si₀.₈Er₀.₂O₁.₉ on GaN", "family": "amorphous insulators on GaN and silicon carbide", "design": {"channel": "GaN", "host": "Si", "guest": "Er", "share": 0.2, "nitrogen": 0}, "what": "one cell of amorphous Si₀.₈Er₀.₂O₁.₉", "formula": "Er8O76Si32", "method": "Quenched from the melt with the learned potential PET-MAD, which also gave the vibrations, and relaxed with its cell in r²SCAN (our DFT code). The gap with vibrations is from one snapshot, so its difference from the gap at rest is noisy. A gap is at Γ. It passes over one filled level for every 20 anions, and up to as many empty ones that are spread over fewer than ten atoms. The optical permittivity is from r²SCAN in VASP.", "check_against_measurements": {"summary": "Barriers for holes were compared with 18 photoemission values from three groups, mostly of simple oxides on GaN. A change of insulator within one group's values was 0.63 eV off, against 1.03 eV for predicting no change, but among the metal oxides alone it was hardly better than predicting no change. Barriers for electrons failed the same check (1.6 eV off, no better than no change), and oxynitrides, the interface's own dipole and the other properties are unchecked.", "properties": {"barrier for holes": {"bar": "missed, with an error in a change of 0.63 eV, where 0.5 was allowed and predicting no change gives 1.03", "least_change_taken_as_resolved": "0.65 eV"}}, "failed": {"barrier for electrons": "an error in a change of 1.63 eV, against a bar of 0.50 and 1.60 for predicting no change"}}, "known_limit": "Against 12 measured cases on GaN and SiC, ten of this method's conduction edges were within about 0.8 eV, as often high as low. MgO's was about 3 eV too low, and that of an oxide of Al and Ti 1.5 eV too high. So a change in the barrier for electrons between insulators was no better than predicting none. Where our DFT code holds a lanthanide's 4f shell in the core, it uses pslibrary's PAW files with an added f projector. That projector was set by agreement with VASP, so a repeat in VASP isn't wholly independent.", "caveats": ["The learned potential treated Er as Y. DFT has Er with its 4f shell in the core, so the edges leave out any 4f levels.", "By our own rule, a cell is partly crystallised if its cations' strongest Bragg peak is over half a perfect crystal's. Glassy ones have 0.15 to 0.4 of it, and some lie between.", "The hybrid's gaps of these glasses can miss those of real films by about 2 eV either way. Silica's is 9.9 eV against a measured 8.9 (Afanas'ev and Stesmans, 2000), and MgO's barriers on GaN are 2.3 eV for holes and 0.1 for electrons, against a measured 1.2 and 2.8 (Supardan and colleagues, 2019)."], "quench_ps": 13.8, "partly_crystallised": false, "density_g_cm3": 3.212, "optical_permittivity_zz": 2.307, "gap_ev": {"r2scan": 5.173, "hse06": 6.245, "dielectric_dependent_pbe0": 8.823, "dielectric_dependent_pbe0_with_vibrations": 8.508}, "cations": {"Er": {"anions_around": 5.5, "median_bond_angstrom": 2.23}, "Si": {"anions_around": 4.0, "median_bond_angstrom": 1.624}}, "largest_force_left_ev_angstrom": 0.057, "structure_from_learned_potential": {"lattice_angstrom": [[12.211, 0.0, 0.0], [0.0, 12.211, 0.0], [0.0, 0.0, 12.211]], "sites_fractional": [["O", 0.8425, 0.2654, 0.4033], ["O", 0.4933, 0.9683, 0.7665], ["O", 0.5039, 0.6423, 0.1345], ["O", 0.9743, 0.5041, 0.9638], ["O", 0.5244, 0.2308, 0.2957], ["O", 0.719, 0.4014, 0.5971], ["O", 0.5344, 0.9695, 0.9813], ["Si", 0.9725, 0.5021, 0.3047], ["O", 0.7847, 0.4817, 0.855], ["O", 0.5921, 0.8238, 0.4146], ["O", 0.9704, 0.4438, 0.7581], ["O", 0.6926, 0.6478, 0.4885], ["O", 0.4579, 0.6436, 0.9215], ["O", 0.2967, 0.9023, 0.706], ["Si", 0.2529, 0.4375, 0.7275], ["O", 0.1141, 0.8139, 0.9245], ["Si", 0.3837, 0.5311, 0.9077], ["Si", 0.0097, 0.8419, 0.9949], ["O", 0.004, 0.3962, 0.3751], ["O", 0.0491, 0.9652, 0.3071], ["O", 0.911, 0.149, 0.025], ["Si", 0.3922, 0.3585, 0.5346], ["Si", 0.4034, 0.6611, 0.047], ["Si", 0.604, 0.9614, 0.0963], ["Si", 0.7756, 0.1548, 0.4446], ["O", 0.6862, 0.1938, 0.5352], ["Si", 0.6089, 0.7191, 0.1538], ["O", 0.0562, 0.2016, 0.4215], ["O", 0.9773, 0.5728, 0.5674], ["Er", 0.8146, 0.0414, 0.9349], ["Si", 0.1214, 0.1284, 0.7277], ["Si", 0.0173, 0.2076, 0.0682], ["O", 0.0484, 0.863, 0.4885], ["O", 0.1754, 0.1665, 0.6125], ["O", 0.5653, 0.0554, 0.1811], ["O", 0.3262, 0.5504, 0.0292], ["Er", 0.8497, 0.6832, 0.2039], ["O", 0.4672, 0.9051, 0.5644], ["O", 0.5684, 0.8455, 0.1544], ["O", 0.164, 0.4833, 0.6434], ["Si", 0.2085, 0.2472, 0.8981], ["O", 0.8419, 0.2838, 0.7966], ["Er", 0.0381, 0.037, 0.5102], ["O", 0.9474, 0.3207, 0.5811], ["O", 0.9226, 0.5035, 0.174], ["Er", 0.8146, 0.5334, 0.5272], ["O", 0.6681, 0.6883, 0.272], ["O", 0.0276, 0.2199, 0.7499], ["O", 0.6887, 0.8877, 0.8493], ["Si", 0.5956, 0.2141, 0.8343], ["Si", 0.9364, 0.4267, 0.0648], ["Si", 0.7805, 0.3553, 0.8943], ["Er", 0.7946, 0.76, 0.9212], ["O", 0.7115, 0.6998, 0.0724], ["O", 0.214, 0.1365, 0.8224], ["O", 0.9389, 0.7816, 0.308], ["O", 0.3485, 0.3751, 0.6586], ["Si", 0.9123, 0.5289, 0.8449], ["O", 0.3899, 0.8604, 0.3648], ["O", 0.1564, 0.7678, 0.3175], ["Si", 0.2869, 0.1362, 0.544], ["Si", 0.1023, 0.5956, 0.5971], ["O", 0.4813, 0.2065, 0.8985], ["O", 0.4484, 0.4155, 0.9112], ["O", 0.7317, 0.9658, 0.0665], ["O", 0.3785, 0.0874, 0.6241], ["Si", 0.0916, 0.0043, 0.1859], ["Er", 0.1421, 0.843, 0.7528], ["O", 0.8952, 0.6545, 0.8194], ["O", 0.9335, 0.7472, 0.052], ["O", 0.0114, 0.3314, 0.1177], ["O", 0.7062, 0.1133, 0.3381], ["O", 0.5213, 0.3367, 0.5313], ["Si", 0.4315, 0.3013, 0.978], ["O", 0.5162, 0.0316, 0.3921], ["Er", 0.3019, 0.8492, 0.2253], ["O", 0.0853, 0.5696, 0.2874], ["Si", 0.0417, 0.8381, 0.3614], ["O", 0.3195, 0.2776, 0.2403], ["O", 0.867, 0.0734, 0.4921], ["Si", 0.1795, 0.6358, 0.354], ["O", 0.1232, 0.692, 0.6815], ["O", 0.3399, 0.7685, 0.0788], ["O", 0.1022, 0.2234, 0.9702], ["O", 0.2229, 0.0088, 0.2004], ["O", 0.326, 0.2507, 0.4846], ["Si", 0.4442, 0.3147, 0.2277], ["O", 0.3043, 0.2664, 0.9856], ["O", 0.2021, 0.3515, 0.8165], ["Si", 0.4082, 0.5325, 0.3552], ["O", 0.6667, 0.2946, 0.9122], ["Si", 0.4897, 0.9066, 0.4342], ["O", 0.9165, 0.8992, 0.9136], ["O", 0.8686, 0.5636, 0.3542], ["O", 0.4821, 0.3099, 0.0991], ["O", 0.0676, 0.0109, 0.7012], ["O", 0.5, 0.6218, 0.3873], ["Si", 0.4049, 0.9612, 0.6667], ["Si", 0.5855, 0.9691, 0.8577], ["Si", 0.947, 0.3192, 0.7161], ["Si", 0.6119, 0.6941, 0.3998], ["O", 0.1699, 0.6223, 0.4821], ["Er", 0.2062, 0.1762, 0.3113], ["O", 0.0421, 0.9317, 0.0908], ["O", 0.3078, 0.535, 0.8002], ["O", 0.0662, 0.1366, 0.1736], ["O", 0.6521, 0.0915, 0.8443], ["O", 0.3631, 0.4646, 0.4608], ["O", 0.2372, 0.0626, 0.4461], ["Si", 0.9642, 0.2917, 0.4484], ["Si", 0.6349, 0.3022, 0.5931], ["O", 0.5927, 0.2585, 0.713], ["O", 0.4568, 0.4416, 0.2709], ["Si", 0.5781, 0.1087, 0.3031], ["O", 0.3015, 0.6047, 0.309], ["O", 0.8302, 0.3618, 0.0184]]}, "structure_after_r2scan": {"lattice_angstrom": [[12.402, 0.023, 0.039], [0.023, 12.05, 0.169], [0.039, 0.169, 11.949]], "sites_fractional": [["O", 0.8464, 0.2608, 0.4001], ["O", 0.5107, 0.9616, 0.7565], ["O", 0.5136, 0.6441, 0.1177], ["O", 0.9682, 0.5026, 0.968], ["O", 0.5315, 0.2364, 0.2948], ["O", 0.7188, 0.4042, 0.5839], ["O", 0.5445, 0.9693, 0.9751], ["Si", 0.9693, 0.5055, 0.3087], ["O", 0.7865, 0.4838, 0.8482], ["O", 0.5874, 0.8229, 0.4061], ["O", 0.9727, 0.4344, 0.7649], ["O", 0.6836, 0.6444, 0.4882], ["O", 0.4519, 0.6456, 0.9053], ["O", 0.3097, 0.8902, 0.7213], ["Si", 0.2514, 0.4332, 0.7247], ["O", 0.1158, 0.8138, 0.9262], ["Si", 0.377, 0.5326, 0.9029], ["Si", 0.0137, 0.8471, 0.9972], ["O", 0.0015, 0.3984, 0.3821], ["O", 0.0474, 0.9694, 0.3149], ["O", 0.9185, 0.1475, 0.0251], ["Si", 0.3928, 0.3581, 0.5314], ["Si", 0.4091, 0.6667, 0.0363], ["Si", 0.6127, 0.9671, 0.0923], ["Si", 0.7765, 0.1515, 0.4439], ["O", 0.6854, 0.1941, 0.5316], ["Si", 0.6161, 0.7192, 0.1442], ["O", 0.0565, 0.1983, 0.428], ["O", 0.9742, 0.5735, 0.5753], ["Er", 0.8215, 0.0505, 0.9276], ["Si", 0.1201, 0.1228, 0.7366], ["Si", 0.0151, 0.2127, 0.0759], ["O", 0.0419, 0.8553, 0.494], ["O", 0.1856, 0.1808, 0.6337], ["O", 0.57, 0.0612, 0.1757], ["O", 0.329, 0.5564, 0.0298], ["Er", 0.8478, 0.6879, 0.2047], ["O", 0.4583, 0.8978, 0.5579], ["O", 0.5828, 0.8477, 0.1522], ["O", 0.1595, 0.4751, 0.6408], ["Si", 0.2057, 0.2418, 0.9066], ["O", 0.8379, 0.2782, 0.8062], ["Er", 0.032, 0.0296, 0.5127], ["O", 0.9424, 0.3123, 0.5871], ["O", 0.9122, 0.5093, 0.179], ["Er", 0.8128, 0.543, 0.5325], ["O", 0.6688, 0.6823, 0.2672], ["O", 0.0173, 0.2033, 0.7589], ["O", 0.7049, 0.8939, 0.8452], ["Si", 0.5962, 0.2186, 0.8318], ["Si", 0.9241, 0.4277, 0.0724], ["Si", 0.775, 0.3582, 0.8974], ["Er", 0.8086, 0.7658, 0.9163], ["O", 0.7205, 0.7022, 0.0646], ["O", 0.196, 0.1216, 0.8466], ["O", 0.935, 0.7877, 0.3057], ["O", 0.352, 0.3782, 0.6577], ["Si", 0.914, 0.5275, 0.8435], ["O", 0.3897, 0.8662, 0.3508], ["O", 0.1497, 0.7698, 0.3147], ["Si", 0.2851, 0.1366, 0.5572], ["Si", 0.0989, 0.5922, 0.5996], ["O", 0.4824, 0.2038, 0.8944], ["O", 0.4372, 0.4134, 0.9048], ["O", 0.7384, 0.9787, 0.0623], ["O", 0.3785, 0.0821, 0.6326], ["Si", 0.095, 0.0064, 0.1913], ["Er", 0.1536, 0.8363, 0.7544], ["O", 0.9013, 0.6559, 0.8161], ["O", 0.9353, 0.7517, 0.0541], ["O", 0.9924, 0.3305, 0.1342], ["O", 0.7086, 0.1107, 0.3359], ["O", 0.5206, 0.3401, 0.5219], ["Si", 0.4281, 0.296, 0.9742], ["O", 0.517, 0.0342, 0.3903], ["Er", 0.2952, 0.8426, 0.2199], ["O", 0.0819, 0.5699, 0.2821], ["Si", 0.0366, 0.8371, 0.3637], ["O", 0.3236, 0.2684, 0.2462], ["O", 0.8647, 0.068, 0.4976], ["Si", 0.1742, 0.6354, 0.3497], ["O", 0.1261, 0.6868, 0.6845], ["O", 0.3515, 0.7772, 0.0715], ["O", 0.1005, 0.2509, 0.9824], ["O", 0.2237, 0.0075, 0.21], ["O", 0.3278, 0.2476, 0.487], ["Si", 0.4434, 0.3134, 0.2263], ["O", 0.306, 0.2522, 0.9887], ["O", 0.2055, 0.3393, 0.8124], ["Si", 0.4029, 0.5352, 0.3469], ["O", 0.6597, 0.3026, 0.9118], ["Si", 0.4865, 0.9064, 0.4263], ["O", 0.9238, 0.9091, 0.9139], ["O", 0.8707, 0.5719, 0.3616], ["O", 0.4798, 0.3077, 0.0954], ["O", 0.0792, 0.0034, 0.696], ["O", 0.4947, 0.6233, 0.3779], ["Si", 0.4108, 0.9531, 0.6694], ["Si", 0.5989, 0.9706, 0.8509], ["Si", 0.9441, 0.3103, 0.724], ["Si", 0.6071, 0.6915, 0.394], ["O", 0.1635, 0.6194, 0.4799], ["Er", 0.2083, 0.1704, 0.3201], ["O", 0.0508, 0.9318, 0.0957], ["O", 0.2955, 0.5345, 0.799], ["O", 0.0718, 0.1401, 0.1794], ["O", 0.6585, 0.0975, 0.8391], ["O", 0.3579, 0.4649, 0.4547], ["O", 0.2286, 0.0611, 0.4647], ["Si", 0.9628, 0.2878, 0.4524], ["Si", 0.634, 0.3058, 0.5837], ["O", 0.592, 0.267, 0.7083], ["O", 0.4489, 0.4446, 0.261], ["Si", 0.5825, 0.1117, 0.3001], ["O", 0.2965, 0.6117, 0.3023], ["O", 0.8182, 0.3658, 0.0257]]}, "run_times": ["r²SCAN and HSE06 on the channel's crystal in our DFT code (4 atoms): 11 s on 16 vCPUs (Intel Xeon).", "melt, quench and vibrations of the glass with PET-MAD, 6 runs (116 atoms): 2,197 to 2,399 s each on 4 vCPUs (AMD EPYC).", "r²SCAN relaxation of the glass in our DFT code, 6 runs (116 atoms): 163 to 704 s each on 16 vCPUs (AMD EPYC, Intel Xeon).", "levels of the glass in our DFT code, once with HSE06 and twice with dielectric-dependent PBE0, 6 runs (116 atoms): 194 to 747 s each on 16 vCPUs (AMD EPYC, Intel Xeon).", "melt and quench of the insulator on the channel with PET-MAD, 10 runs (293 atoms): 1,230 to 1,949 s each on 16 vCPUs (AMD EPYC).", "r²SCAN relaxation of the stack in our DFT code, 10 runs (383 atoms): 354 to 1,063 s each on 16 vCPUs (AMD EPYC, Intel Xeon)."]}